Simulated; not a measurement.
{"formula": "CsAuBr3", "space_group": "I4/mmm", "property": "refractive index and optical absorption", "method": {"name": "r²SCAN+rVV10 by independent particles, moved to HSE06's gap, without excitons, local fields, phonons or spin–orbit coupling", "program": "dft", "known_error": "In our tests on 54 crystals with direct gaps over 1.2 eV, it missed the refractive index measured below the gap by 3% on average, while Abbe numbers were about a quarter too high, and absorption near the edge was often only half the measured."}, "notes": ["If p, d or f levels of Au form a band edge, spin–orbit coupling mixes them, which can shrink the spread between polarisations.", "Coordinates of k are in the reciprocal axes of the conventional cell."], "caution": "Some of these results are doubtful; see the notes after them.", "values": {"refractive_index_at_long_wavelengths": 3.24, "electronic_permittivity": 11.2, "refractive_index_at_589_nm": 1.55, "refractive_index_at_589_nm_by_polarisation": {"across c": 1.14, "along c": 2.35}, "birefringence_at_long_wavelengths": 1.678, "birefringence_at_589_nm": 1.213, "abbe_number": null, "onset_of_direct_absorption_at_1_per_μm_eV": 0.78, "onset_above_band_gap_eV": 0.05, "onset_of_direct_absorption_at_10_per_μm_eV": 0.87, "direct_absorption_at_589_nm_per_μm": 37, "efficiency_of_an_ideal_solar_cell_0.5_μm_thick_by_direct_absorption_percent": 23.4}, "structure": {"cell": {"a": 7.677, "c": 11.26}, "sites": [["Cs", "4d", 0, 0.5, 0.25], ["Au", "2a", 0, 0, 0], ["Au", "2b", 0, 0, 0.5], ["Br", "4e", 0, 0, 0.2174], ["Br", "8h", 0.2704, 0.2704, 0]], "relaxed_in": "r²SCAN+rVV10", "starting_structure": "a calculated one from the Materials Project"}, "ground_state": {"method": "r²SCAN+rVV10", "program": "dft", "energy_above_hull_meV_per_atom": 0, "magnetic_order": "none"}, "notes_on_the_results": {"notes": ["Every transition is moved up by 0.32 eV, which makes the least direct gap 0.78 eV, as in HSE06. The band gap in HSE06 is 0.74 eV, and without phonons nothing is absorbed between the two.", "The transition across r²SCAN+rVV10's least direct gap, at a point near k = (0.45, 0, 0.03), is allowed: its Kane energy 2|p|²/m is 3.35 eV, as a mean over polarisations (5.0 across c and 0.00 along c).", "Some polarisation reaches 1 per μm at 0.78 eV, and at 1.60 eV all of them do, a spread of 0.81 eV. By axis, it is first reached at 0.78 eV across c and 1.60 eV along c.", "Up to 8 eV, the mean ε₂, smoothed, has peaks of 12 at 1.0 eV, 15 at 1.7 eV and 2.7 at 5.6 eV.", "Light of 589 nm lies above the direct gap, so the index there is the real part of a complex one, which we haven't tested and which can change fast with the wavelength. The mean index doesn't rise from 656 nm to 486, where it is 1.92 and 1.38, so it has no Abbe number.", "The mean indices, the absorption, its onsets and the efficiency are from n and k averaged over the three principal polarisations, whose permittivities are the eigenvalues of the complex tensor. The electronic permittivity is the mean of those eigenvalues in the static limit, and so needn't be the mean index squared. At 589 nm the three polarisations have indices of 1.14, 1.14 and 2.35, and coefficients 4πk/λ of 55, 55 and 2.3 per μm. Where the polarisations differ much, a real film or powder can be far from their mean, depending on its grains' size and orientation. Strong transitions at lower photon energies push at least one polarisation's ε₁ near or below zero there. Local fields and those transitions' lifetimes would move and weaken that resonance, so the values at this wavelength are only rough.", "Sunlight (AM1.5G) offers 58.5 mA/cm² above the band gap of 0.74 eV, of which a film 500 nm thick on a mirror, with no reflection at its front, absorbs 55.4. With only the radiative loss of a perfect absorber with that gap, a film's efficiency would be 23.4%.", "Where absorption is strong near so narrow a direct gap, a small error in that gap changes the index greatly, even at long wavelengths. So the index, the permittivity and any birefringence may be far off.", "The onsets share the error of HSE06's gap. In our one test on a compound with trivalent Cu, Ag or Au, the mixed-valent AgO, HSE06's gap was a few tenths of an eV narrower than the measured one. But that measurement is probably of its wider, direct gap, so the test may show no error. HSE06 often overstates other metals' gaps between d levels.", "The remaining notes are on the crystal's structure and ground state.", "In r²SCAN+rVV10, a gap as narrow as this crystal's is often half the real one, or less."]}, "run_times": {"this_property": ["HSE06 single point with band energies (10 atoms, 75 k-points, bands at 3 k-points): 39 s on 16 vCPUs (AMD EPYC).", "r²SCAN+rVV10 single point with independent-particle optics, 2 runs (10 atoms, 5×5×5 k-mesh): 17 s (1 k-point for the optics, 14 empty bands) and 6.3 min (58 empty bands) on 4 vCPUs (AMD EPYC).", "Together these used 37 vCPU-minutes."]}}